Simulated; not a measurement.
{"film": "amorphous In–Zn oxide (In:Zn = 2:1)", "defect": "an oxygen vacancy", "series": "Oxygen vacancies in amorphous In–Zn oxide (In:Zn = 2:1), from site to site", "method": "Plane-wave PAW DFT in our DFT code, at the one k-point (¼, ¼, ¼) and at the film's own fixed lattice. r²SCAN found the structures, with the middle of a smooth cutoff at 330 eV in the searches and then at 540 eV. HSE06, DD-PBE0 and HISS are single points at those structures, at 510 eV. DD-PBE0 has 1/ε∞ = 0.246 of exact exchange, by the film's calculated ε∞, and HISS is a double range-separated hybrid. An even number of electrons was relaxed without spin, and then tested for a lower magnetic state in r²SCAN, but in the hybrids only at saddles with a narrow gap. \"HSE06, relaxed\" is no single point, but has each structure converged again in HSE06. At each charge DFT relaxed starting structures about the site, and for a full shell that stayed there a learned potential proposed more. The lowest form at the site was taken, which needn't be the lowest in the cell. Where hops were searched, it then settled, step by step, into any lower minimum that it reaches with its electrons kept, either over less than 0.2 eV or, if that minimum is no hop away, by a way no higher than its lowest hop. Values are for the settled form unless they say otherwise. A vacancy lies at that O site of the perfect film which is left over when all O are matched to those by the least movement, so it can move while trapped electrons stay on some of the same metals. An ionised one often settles at another site, and its main level then includes that move. Annealing, which wasn't done, would let an ionised one find lower sites and the glass close up further about it, and so raise its levels. A formation energy has the Fermi level at the conduction edge, counts O from ½O₂ and H from ½H₂ at rest, and has Kumagai and Oba's correction for a charge's images. A level (q/q′) is the Fermi level at which those charges tie. Levels are counted from the same method's conduction edge in the perfect cell, with its atoms at rest, so a negative one is in the gap and a positive one in the band. That edge is at Γ, from a 2×2×2 mesh. Electrons that spread over more than a quarter of the atoms are the band's, and give no value. Atoms' shares and charges, lengths and harmonic wavenumbers are r²SCAN's. A free energy adds the ideal gas and three modes for each atom that comes or goes, and no other change in the film's vibrations or edges. To see whether the glass itself had relaxed, each full shell's form was undone, with any missing O put back in the best of up to 25 holes. A form one hop away wasn't, and may include such a gain. It's the end of one of the lowest few hops, and others may end lower. In, Ga and Zn count as bonded to O within 2.65, 2.35 and 2.5 Å, and to H within 2.45, 2.2 and 2.25. A bond to O is broken or made if it passes that by 0.15 Å on both sides. Coordinates are in Å from the O, the vacant site, the H or the middle of two H.", "film's_making": "The film is modelled by 8 cubic, periodic and stoichiometric cells of 168 atoms, with no surface and no hydrogen of their own. A learned potential cooled each from a melt, at 30 K/ps from 1,900 to 700 K, at no pressure. Most compositions were cooled more slowly, but those like this one then tend to crystallise. r²SCAN relaxed the cells to zero pressure, though a cube keeps a shear stress of about 1 GPa, and aged them: it put a vacancy (neutral, and +2) or a proton at each O, or a hydride beside each metal atom, relaxed, undid that and relaxed again, and kept any form that was over 0.04 eV lower with no O–O or metal–metal bond. A wider search can still find lower ones. A sputtered or ALD film isn't made so, and its structure may differ.", "known_errors": "At 34 sites r²SCAN's search was repeated with twice the effort and another seed. Of their 60 forms, 49 kept their energy within 0.05 eV. Seven came out lower, by up to 0.4 eV (about 30% of r²SCAN's gap), and four higher, by up to 0.75. Forms in five compositions were relaxed again in cells eight times as large, in r²SCAN at the lower cutoff and with no new search. Some bare vacancies then gave their electrons to the band, and fell by 0.4 to 1.5 eV (30% of r²SCAN's gap or more), so the small cell can hold forms that a film wouldn't. They were all three neutral ones whose filled level lay within 0.3 eV of the conduction edge, three of 13 from there to 0.7, and seven of nine at +1 within 0.6, but none of 13 deeper forms. With electrons kept at the defect, 39 levels moved by 0.05 eV (root mean square; 4% of that gap), and 81 formation energies by 0.06, but 20 others, in which more than five atoms move over 0.5 Å, by 0.18 (15%). At the same structures, 16 r²SCAN levels differed in VASP by 0.04 eV, and 40 formation energies by 0.07 (root mean squares; 3 and 5% of the gap). From each method's conduction edge, 29 levels lay on average 0.57 eV higher in r²SCAN than in the RPA with G₀W₀'s edge, and 0.40 higher in HSE06 (19 and 14% of G₀W₀'s gap). DD-PBE0's and HISS's differed from the RPA's by 2 and 5% of it (root mean squares), though their gaps are 17% wider. Where the ionised vacancy barely stays at its site, how far it settles depends on the search. ", "lab_check": "We found no measured thermodynamic level or formation energy of this defect in an amorphous film, so those and their trends with composition are unchecked. In crystalline ZnO, each method makes the vacancy deep, with no stable +1 charge, as is observed. Its filled level's depth there was 32% (1.0 eV) less than its absorption peak's energy in HSE06, which misses our bar of 0.8 eV, and 9 to 11% less in DD-PBE0 and HISS. With no bar set, 53 neutral vacancies' filled levels in amorphous InGaZnO₄ were compared with the mean optical depths of states in two sorts of transistor, which were put down to vacancies only by comparison with DFT. On average HSE06's were 17 and 31% too shallow, DD-PBE0's 36 and 13% too deep, and HISS's within 15%. HSE06's gap of amorphous InGaZnO₄ is 21% under measured ones, and DD-PBE0's and HISS's are 8 to 9% over.", "cell": {"atoms": "In48 Zn24 O96", "side_Å": 13.05, "film's_density_g/cm³": 6.48}, "site": "cell 1, site 102 (In3), an O that was chosen at random, apart from its cell's others", "that_O_in_the_perfect_film": {"its_metals_(and_how_many_O_each_has)": "In at 2.06 Å (5 O), In at 2.07 Å (5 O), In at 2.11 Å (6 O)", "Bader_charge_e": -1.28, "electron's_potential_energy_over_the_mean_at_O_eV": 0.54, "atoms_within_3.5_Å_xyz": "O 0.00 0.00 0.00; In 0.15 0.44 -2.00; In -1.92 -0.79 0.08; In 0.08 0.81 1.95; O -1.88 -0.58 -2.05; O 1.63 1.99 -1.52; O -2.01 -0.04 2.26; O 1.55 -0.66 2.52; O -0.82 2.67 1.22; O 2.93 -0.76 -0.78; O 2.15 1.84 1.58; O -1.77 -2.54 1.05; O -3.25 0.86 -0.12"}, "cell's_gap_eV": {"r²SCAN": 0.94, "HSE06": 1.98, "DD-PBE0": 2.62, "HISS": 2.84, "HSE06, relaxed": 2.05}, "calculated_static_permittivity_in_the_correction": 14.2, "charges": [{"charge": "+2", "starting_structures": "28, of which 1 went to another place or bonding", "has_settled_at_another_O_site": {"its_metals_(and_how_many_O_each_has)": "Zn at 1.94 Å (4 O), In at 2.15 Å (6 O), In at 2.19 Å (6 O), In at 2.42 Å (6 O)", "Bader_charge_e": -1.28, "electron's_potential_energy_over_the_mean_at_O_eV": 0.25}, "from_the_chosen_site_Å": 3.05, "film's_change": {"furthest_move": "O by 2.83 Å", "move_over_0.5_Å": "2 O, 1 Zn and 1 In", "bonds_broken": "2 In–O and 2 Zn–O", "bonds_made": "3 In–O and 2 Zn–O"}, "atoms_within_3.5_Å_xyz": "O 0.08 1.08 -1.38; Zn -1.83 0.31 -0.94; In 0.92 -2.09 0.82; In 2.14 0.68 -1.00; O 1.04 -0.49 2.21; In -1.37 1.13 1.90; O 0.73 -2.45 -1.21; O 2.81 -0.89 0.16; O -2.93 0.20 0.71; O -1.45 2.62 0.47; O -1.17 -2.63 1.02; O -2.34 -1.65 -1.33; O 1.95 2.49 0.20; In 0.17 3.22 -0.74", "formation_energy_eV": {"r²SCAN": 1.88, "HSE06": 2.04, "DD-PBE0": 2.63, "HISS": 3.09, "HSE06, relaxed": 2.16}, "of_which_the_images'_correction_in_r²SCAN_eV": 0.41, "formation_energy_at_the_chosen_site,_before_it_settles_eV": {"r²SCAN": 2.08, "HSE06": 2.38, "DD-PBE0": 2.96, "HISS": 3.6, "HSE06, relaxed": 2.5}}, {"charge": "+1", "starting_structures": "2, of which 2 gave electrons to the conduction band", "no_form": "r²SCAN found none here, and the hybrids weren't tried."}, {"charge": "0", "starting_structures": "22, of which 4 gave electrons to the conduction band", "trapped_electrons": {"of_the_highest_filled_level": "In with 4 O has 17% (and gains 0.59 e), In with 4 O has 13% (and gains 0.40 e), In with 5 O has 4% (and gains 0.17 e)", "closest_of_those_metals": "In–In at 2.83 Å, against 3.18 in the perfect film"}, "film's_change": {"furthest_move": "In by 0.42 Å"}, "atoms_within_3.5_Å_xyz": "In -1.52 -0.63 0.05; In 0.15 0.41 -1.98; In 0.04 0.84 2.09; O 1.42 -0.77 2.38; O -1.92 -0.60 -2.09; O 1.61 1.97 -1.48; O -1.99 -0.03 2.32; O -0.83 2.65 1.27; O 2.87 -0.78 -0.77; O -1.73 -2.42 1.00; O 2.05 1.80 1.61; O -3.14 0.82 -0.09", "trapped_electrons'_Kohn–Sham_level_eV": {"r²SCAN": -0.22, "HSE06": -0.67, "DD-PBE0": -1.28, "HISS": -1.09, "HSE06, relaxed": -0.87}, "formation_energy_eV": {"r²SCAN": 3.29, "HSE06": 3.08, "DD-PBE0": 3.1, "HISS": 3.52, "HSE06, relaxed": 3.07}}], "level_(+2/0)_from_the_conduction_edge_eV": {"r²SCAN": 0.71, "HSE06": 0.52, "DD-PBE0": 0.24, "HISS": 0.22, "HSE06, relaxed": 0.46}, "stable_charge_at_the_conduction_edge,_before_any_hop": {"r²SCAN": "+2", "HSE06": "+2", "DD-PBE0": "+2", "HISS": "+2", "HSE06, relaxed": "+2"}, "those_methods_agree_on_it": true, "levels_with_every_charge_at_the_chosen_site_eV": {"(+2/0)": {"r²SCAN": 0.61, "HSE06": 0.35, "DD-PBE0": 0.07, "HISS": -0.04, "HSE06, relaxed": 0.29}}, "notes": ["At charge +2, it settled further once its search was pooled with another in this cell.", "At charge 0, in r²SCAN, the highest filled level lies over the conduction edge or within 0.3 eV of it, so in a larger cell the band may take its electrons.", "At charge 0, r²SCAN's search found a way under 0.2 eV high on which it gives electrons to the conduction band."], "note_on_the_runs": "A run of rough relaxations has up to four, with the time of all and the steps of the longest.", "run_times": ["rough r²SCAN relaxations of a search, in our DFT code, 17 runs (167 to 168 atoms): 58 to 559 s each on 4 vCPUs (AMD EPYC, AMD EPYC 9755).", "relaxations with a learned potential, and not DFT, 2 runs (167 atoms): 5 to 7 s each on one shared H100.", "rough r²SCAN relaxations of a search, in our DFT code, 8 runs (167 to 168 atoms): 58 to 1,468 s each on 8 vCPUs (AMD EPYC, Intel Xeon).", "r²SCAN relaxation and single point, in our DFT code, 5 runs (167 to 168 atoms): 160 to 383 s each on 8 vCPUs (AMD EPYC, AMD EPYC 9755).", "single points in HSE06, DD-PBE0, HISS, with the search for lower states, in our DFT code (167 atoms): 38 s on one H100.", "HSE06 relaxation and single point, in our DFT code (167 atoms): 33 s on one H100.", "single points in HSE06, DD-PBE0, HISS, with the search for lower states, in our DFT code, 3 runs (167 to 168 atoms): 46 to 62 s each on one H200.", "HSE06 relaxation and single point, in our DFT code, 3 runs (167 to 168 atoms): 25 to 31 s each on one H200.", "the molecule O₂ in each method, in our DFT code (2 atoms): 246 s on 8 vCPUs (AMD EPYC).", "r²SCAN force constants by finite differences, in our DFT code (168 atoms): 159 s on 8 vCPUs (AMD EPYC).", "single points in r²SCAN, HSE06, DD-PBE0, HISS, with the search for lower states, in our DFT code (168 atoms): 126 s on one H200.", "single points in HSE06, with the search for lower states, in our DFT code (168 atoms): 40 s on one H200."]}